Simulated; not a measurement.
{"formula": "Ba2NiTeO6", "space_group": "Fm-3m", "property": "magnetic ordering temperature, exchange couplings and magnons", "method": {"name": "r²SCAN+U (U = 2.4 eV on Ni) fit to collinear orders' energies, with a classical Monte Carlo", "program": "The DFT code and UppASD 6.0.2", "known_error": "On oxides and fluorides with a U it was mostly too low, and came within a quarter of the measured ordering temperature for 7 of 9 in our first test but only 1 of 11 in a second, where it gave 0.1 to 2 times the measured one, and it was far too high for a ferromagnetic iodide."}, "notes": ["The couplings are from the energies of collinear orders, with the relaxed crystal held. 10 runs were made, in cells of up to 40 atoms. The k-meshes have 16 to 36 points.", "The magnons are from linear spin-wave theory without anisotropy.", "The Curie–Weiss temperature is much rougher than an ordering temperature, and can have the wrong sign where couplings compete.", "A coupling's neighbours are the number of such pairs that an atom of its first site has, on average.", "With the same couplings, quantum spins S would have mean-field and Curie–Weiss temperatures (S + 1)/S times as large as these classical ones.", "With a U the couplings and magnons may still be too strong. Classical spins order too low, which can hide that in the temperature.", "The values leave out spin–orbit coupling.", "The remaining notes are on the crystal's structure and ground state.", "In our tests on oxides of divalent Mn or Ni, the gap in r²SCAN with a U was mostly too narrow, by up to 1.8 eV.", "r²SCAN+U can choose the wrong magnetic order, or give one to a crystal that really has none."], "caution": "Some of these results are doubtful; see the notes after them.", "values": {"neel_temperature_K": 20, "mean_field_temperature_K": 51, "curie_weiss_temperature_K": -141, "model_keeps_the_order": true, "magnon_bandwidth_meV": 25, "fastest_magnon_speed_km_per_s": 16, "slowest_magnon_speed_km_per_s": 3.3, "mean_spins_with_what_they_induce_μB": {"Ni": 2.0}, "chief_couplings": [{"pair": "Ni–Ni", "distance_Å": 5.74, "neighbours": 12, "spins": "67% opposed", "J_meV": -3.11}, {"pair": "Ni–Ni", "distance_Å": 8.12, "neighbours": 6, "spins": "parallel", "J_meV": 0.14}]}, "measured": ["Measured on Ba2NiTeO6 (R-3m): Curie-Weiss temperature -128 K (along c, from the magnetic susceptibility, on a single crystal).", "Measured on Ba2NiTeO6 (R-3m): Néel temperature 8.6 K (roughly, by magnetometry, on a polycrystal).", "Measured on Ba2NiTeO6 (R-3m): highest magnon energy 10 meV (roughly, at 2 K, by inelastic neutron scattering, on a polycrystal)."], "structure": {"cell": {"a": 8.119}, "sites": [["Ba", "8c", 0.25, 0.25, 0.25], ["Ni", "4a", 0, 0, 0], ["Te", "4b", 0.5, 0.5, 0.5], ["O", "24e", 0.2611, 0, 0]], "relaxed_in": "r²SCAN+U (U = 2.4 eV on Ni)", "starting_structure": "a calculated one from the Alexandria database"}, "ground_state": {"method": "r²SCAN+U", "program": "dft", "energy_above_hull_meV_per_atom": 6, "magnetic_order": "antiferromagnetic"}, "notes_on_the_results": {"notes": ["They are fitted to E = −Σ J e·e over pairs of unit vectors, so a positive J favours parallel spins. There are 2 couplings, out to 8.1 Å, which take in those of longer bonds. The fit misses the energies by 0.13 meV per spin, where those energies span 25 meV per spin.", "All of one atom's couplings add up to: Ni +13.3 meV. In such a sum each counts as positive where it favours this order. In the model, parallel spins lie 25 meV per spin above this order, with the structure held.", "In the model this order is stable against every small turn, so no spiral, canting or other order lies lower.", "Couplings that oppose this order cancel 48% of those that favour it. The Monte Carlo's figure is sensitive to errors in that share.", "The remaining notes are on the crystal's structure and ground state.", "The crystal lies 6 meV per atom above another structure of this formula, a measured one (COD 1537536) in space group R-3m."]}, "run_times": {"this_property": ["r²SCAN+U single point, 8 runs (spin-polarised): from 16 s (20 atoms, 32 k-points) to 43 s (40 atoms, 16 k-points) on 4 vCPUs (AMD EPYC), summing to 3.4 min.", "r²SCAN+U single point, 2 runs (40 atoms, 16 k-points, spin-polarised): 11 to 12 s each on 16 vCPUs (AMD EPYC).", "UppASD, classical Heisenberg Monte Carlo temperature scan with the model's ground state and spin waves (2 spins and 18 couplings per cell, supercells of some thousands of spins): 28 s on 16 vCPUs (AMD EPYC).", "Together these used 27 vCPU-minutes."]}}